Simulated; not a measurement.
{"formula": "RbCaBiCl6", "space_group": "P-31c", "property": "orbital make-up of the electronic states", "method": {"name": "r²SCAN+rVV10, with Löwdin's projections of the states", "program": "our DFT code", "known_error": "In our tests on 61 crystals, our DFT code and VASP agreed within 0.05 eV on a centre and 1 point on a share nine times in ten, but another choice of orbitals often changes a share by 10 to 60% of itself, and typically moves a centre by 0.1 eV, or by 0.3 for an early metal's d and 0.7 for a metal's p."}, "notes": ["Our DFT code projects the states on free atoms' orbitals, made orthogonal by Löwdin's method, and our own script averages over energy, so counts and shares are approximate.", "A shell's centre is the mean energy of the middle 80% of its filled states, over all its element's atoms, and its marks are the means around their 10% and 90% points. Its count includes its share of the bonds, so a formally empty shell has one too.", "Energies are from the valence-band top, and states are counted down to −17 eV. A shell may have gaps between its marks, so its centre is a mean and needn't be a level. Weight in a distant band can pull a mark far out, and the centre too.", "The shares of the highest filled and the lowest empty state are means over any states that are degenerate with them. Those within 0.3 eV can differ, since a flatter band nearby can outweigh that state.", "The rest of the states lies in shells that aren't named, such as most elements' outer s, or in no orbital, as between the atoms. Most metals' empty p shells aren't projected on, so their neighbours' counts and shares take in part of that weight.", "The empty d shell of Ca is projected on for the shares, and not for the counts.", "The d shell of Ca is wide enough to take in part of the neighbours' states, so its weight in the filled states can be too high.", "These states are calculated without spin–orbit coupling, which would split Bi 6p and Rb 4p.", "The remaining notes are on the crystal's structure and ground state.", "Without spin–orbit coupling, the gap in r²SCAN+rVV10 of a compound of Pb, Bi or Po can be far wider than the real one, as it is in PbTe and Bi₂Te₃.", "With spin–orbit coupling a gap in r²SCAN+rVV10 is usually too narrow, so it needn't be nearer the real one than the gap without."], "structure": {"cell": {"a": 7.126, "c": 13.557}, "sites": [["Rb", "2b", 0, 0, 0], ["Ca", "2c", "1/3", "2/3", 0.25], ["Bi", "2d", "2/3", "1/3", 0.25], ["Cl", "12i", 0.0012, 0.3752, 0.6358]], "relaxed_in": "r²SCAN+rVV10", "starting_structure": "a calculated one from the Alexandria database"}, "values": {"filled_shells": {"Rb 4p": {"electrons_per_atom": 6.0, "centre_eV": -8.51, "lower_mark_eV": -8.6, "upper_mark_eV": -8.5}, "Bi 6s": {"electrons_per_atom": 2.0, "centre_eV": -8.56, "lower_mark_eV": -12.6, "upper_mark_eV": -1.1}, "Bi 6p": {"electrons_per_atom": 1.8, "centre_eV": null, "lower_mark_eV": null, "upper_mark_eV": -2.9}, "Cl 3p": {"electrons_per_atom": 5.6, "centre_eV": -1.42, "lower_mark_eV": -2.8, "upper_mark_eV": -0.7}}, "shares_within_0.3_eV_of_the_valence_band_top_percent": {"Cl 3p": 83, "Bi 6s": 15, "Ca 3d": 1, "the rest": 1}, "shares_within_0.3_eV_of_the_conduction_band_bottom_percent": {"Bi 6p": 63, "Cl 3p": 23, "Ca 3d": 2, "the rest": 12}, "shares_of_the_highest_filled_state_percent": {"Cl 3p": 83, "Bi 6s": 15, "Ca 3d": 1, "the rest": 1}, "shares_of_the_lowest_empty_state_percent": {"Bi 6p": 60, "Cl 3p": 21, "the rest": 20}}, "ground_state": {"method": "r²SCAN+rVV10", "program": "our DFT code", "energy_above_hull_meV_per_atom": 26, "magnetic_order": "none"}, "notes_on_the_results": {"notes": ["Part of Bi 6p lies far down, among the s bands, which pull its lower mark down to −13.7 eV, and can pull its centre too, which comes out at −4.30 eV, so neither is given as a value.", "The highest energy at which Rb 4p holds most of the states is −8.43 eV, and the next band begins 5.30 eV above that."]}, "run_times": {"this_property": ["Our DFT code, r²SCAN+rVV10 single point with density of states, 2 runs (18 atoms, 48 k-points, 324-point k-mesh for the density of states): 39 to 41 s each on 16 vCPUs (Intel Xeon).", "Of these, the runs added for the analysis of the shells (methods run: r²SCAN+rVV10) used 10 vCPU-minutes.", "Of these, the runs added for the analysis of the band edges (methods run: r²SCAN+rVV10) used 11 vCPU-minutes.", "A calculation may also rest on runs that weren't added for it."]}}